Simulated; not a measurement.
{"formula": "C6H7NO5", "space_group": "P-1", "property": "refractive index and optical absorption", "method": {"name": "r²SCAN+rVV10 by independent particles, moved to HSE06's gap, without excitons, local fields, phonons or spin–orbit coupling", "program": "dft", "known_error": "In our tests on three crystals of molecules or rare-gas atoms the refractive index was 6 to 9% too high, partly because their relaxed cells are denser than the measured ones."}, "notes": ["Local fields, which are strong in a molecule or a molecular ion, would lower the index most along its bonds, and can halve the birefringence, though they hardly changed a carbonate's.", "The onsets rest on HSE06's gap, which is too narrow in such crystals, and leave out excitons, which lower a real edge and so take back much of that error, or reverse it. In our two tests, that gap lay 0.3 and 0.4 eV above the measured edge of absorption.", "The remaining notes are on the crystal's structure and ground state.", "In a crystal of molecules, the gap in r²SCAN+rVV10 was typically 35 to 45% narrower than by G₀W₀ in our tests."], "structure": {"cell": {"a": 8.052, "b": 9.777, "c": 10.156, "alpha": 115.16, "beta": 102.47, "gamma": 103.16}, "sites": [["C", "2i", 0.0524, 0.2254, 0.0265], ["C", "2i", 0.0582, 0.5627, 0.3586], ["C", "2i", 0.1157, 0.454, 0.7016], ["C", "2i", 0.1924, 0.348, 0.7434], ["C", "2i", 0.2114, 0.3726, 0.0722], ["C", "2i", 0.226, 0.6956, 0.4017], ["C", "2i", 0.2748, 0.8802, 0.0864], ["C", "2i", 0.2881, 0.2326, 0.4323], ["C", "2i", 0.3051, 0.8826, 0.7711], ["C", "2i", 0.3845, 0.0497, 0.8009], ["C", "2i", 0.4409, 0.8498, 0.1391], ["C", "2i", 0.4472, 0.196, 0.4979], ["H", "2i", 0.0515, 0.8101, 0.3288], ["H", "2i", 0.0254, 0.1416, 0.3466], ["H", "2i", 0.0608, 0.2104, 0.1284], ["H", "2i", 0.0643, 0.1174, 0.9395], ["H", "2i", 0.0798, 0.4661, 0.3781], ["H", "2i", 0.1154, 0.654, 0.0314], ["H", "2i", 0.2205, 0.5623, 0.7257], ["H", "2i", 0.2813, 0.096, 0.7694], ["H", "2i", 0.3832, 0.5785, 0.4632], ["H", "2i", 0.4172, 0.7301, 0.1261], ["H", "2i", 0.4311, 0.1829, 0.5967], ["H", "2i", 0.4414, 0.0777, 0.413], ["H", "2i", 0.4739, 0.4546, 0.1487], ["H", "2i", 0.4521, 0.1189, 0.1476], ["O", "2i", 0.0872, 0.2129, 0.7233], ["O", "2i", 0.1333, 0.1155, 0.3863], ["O", "2i", 0.1375, 0.8109, 0.7123], ["O", "2i", 0.1947, 0.4929, 0.0702], ["O", "2i", 0.2293, 0.8202, 0.3924], ["O", "2i", 0.2747, 0.0104, 0.0901], ["O", "2i", 0.3026, 0.3564, 0.4263], ["O", "2i", 0.36, 0.3879, 0.798], ["O", "2i", 0.3667, 0.3552, 0.1158], ["O", "2i", 0.4081, 0.8091, 0.8059], ["N", "2i", 0.1179, 0.7586, 0.0312], ["N", "2i", 0.3819, 0.6788, 0.4553]], "relaxed_in": "r²SCAN+rVV10", "starting_structure": "a measured one from the Crystallography Open Database"}, "values": {"refractive_index_at_long_wavelengths": 1.71, "electronic_permittivity": 2.91, "refractive_index_at_589_nm": 1.74, "refractive_index_at_589_nm_by_polarisation": {"at 27° from c": 1.47, "along b": 1.74, "nearly perpendicular to the bc plane": 1.98}, "birefringence_at_long_wavelengths": 0.445, "birefringence_at_589_nm": 0.506, "abbe_number": 24, "onset_of_direct_absorption_at_1_per_μm_eV": 4.29, "onset_above_band_gap_eV": 0.07, "onset_of_direct_absorption_at_10_per_μm_eV": 4.37, "direct_absorption_at_589_nm_per_μm": 0, "efficiency_of_an_ideal_solar_cell_0.5_μm_thick_by_direct_absorption_percent": 0.0}, "ground_state": {"method": "r²SCAN+rVV10", "program": "dft", "energy_above_hull_meV_per_atom": 173, "magnetic_order": "none"}, "notes_on_the_results": {"notes": ["Every transition is moved up by 1.04 eV, which makes the least direct gap 4.25 eV, as in HSE06. The band gap in HSE06 is 4.23 eV, and without phonons nothing is absorbed between the two.", "The transition across r²SCAN+rVV10's least direct gap, at Γ, is forbidden or nearly so: its Kane energy 2|p|²/m is under 0.01 eV. The first transition at that point whose mean Kane energy is 1 eV or more lies 0.61 eV higher.", "Some polarisation reaches 1 per μm at 4.27 eV, and at 4.59 eV all of them do, a spread of 0.32 eV. The first polarisation lies at 43° from a and the last at 24° from c, 84° apart.", "Up to 11 eV, the mean ε₂, smoothed by 0.1 eV, has peaks of 3.2 at 4.8 eV and 2.6 at 8.3 eV.", "The remaining notes are on the crystal's structure and ground state.", "Its volume ends 8% smaller than in the measured structure from which it began. The calculation leaves out thermal and zero-point expansion."]}, "run_times": {"this_property": ["HSE06 single point with band energies (76 atoms, 12 k-points, bands at 7 k-points): 56 s on 32 vCPUs (Intel Xeon).", "r²SCAN+rVV10 single point with independent-particle optics (76 atoms, 36 k-points, 301 bands, k·p interpolation between the k-points): 2.8 min on 16 vCPUs (Intel Xeon).", "r²SCAN+rVV10 single point with independent-particle optics (76 atoms, 36 k-points, 1 k-point for the optics, 103 empty bands): 61 s on 16 vCPUs (Intel Xeon).", "Together these used 90 vCPU-minutes."]}}